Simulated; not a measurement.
{"film": "amorphous Y₂O₃", "guest": "Zn", "method": "Plane-wave PAW DFT in our DFT code, at Γ, in fixed periodic cells with one added atom of the guest. Many starts were proposed by a learned potential, and r²SCAN found every structure here, with a cutoff of 330 eV, coarse grids and a held total spin. Energies are single points at those structures, with a free spin and the program's search for lower electronic states, in r²SCAN, r²SCAN+rVV10 and PBEsol at 570 eV, and in HSE06 and DD-PBE0 at 510 eV. (The cutoffs are smooth, and the program's warnings quote their upper ends, 10% higher.) Another method may prefer another site, spin or path than r²SCAN's. DD-PBE0 is PBE0 with 1/ε∞ of exact exchange, here 0.26. A full shell with a wide gap was tested for a magnetic state only in r²SCAN. There is no spin–orbit coupling, and no thermal or zero-point term. A cell's highest filled and lowest empty Kohn–Sham levels are given where they lie at the guest, shifted for its images, which can put them outside the gap.", "cells": "The film is modelled by 6 periodic cells, with no surface, which were chosen from 12 for a low energy and a wide gap. First the learned potential PET-MAD-S 1.6 quenched them from the melt at a median rate of about 600 K/ps, with springs to keep hot anions from pairing. r²SCAN, in an earlier build of our DFT code, then aged each by keeping whichever of over 100 local disturbances lowered it, and r²SCAN+rVV10 relaxed it to zero stress. This record uses 1 of them. Cell 1 is left out, as its film partly crystallised during the searches.", "check_against_measurements": "We found no measured energy of solution or charge level to check these against. Ten ions' bonds in silica, two silicate glasses and As₂Se₃ were a mean of 3.7% from those in X-ray absorption, and mostly too long, which missed our mark of 3%. The measured ions have compensating charges nearby, which these lack, and six are in a glass of another composition.", "known_errors": "Cells scatter by a median 0.14 eV, and in 10 trials another seed's first search moved the stablest energy by a mean of 0.15 eV (each about 6% of a typical one), and at worst by 0.65 eV. In cells four times as large, 9 energies at charge +1 moved by a mean of 0.02 eV (about 1%), 16 at +2 by 0.10 eV (2%), and 10 at higher charges by 0.25 eV (5%), and at worst by 0.53 eV. About a tenth of charged sites have a potential that is centred away from the guest, and can be further off. VASP's r²SCAN, at the same structures, differed from 21 energies of solution by a mean of 0.04 eV (1.5%). A search twice as hard found a site over 0.1 eV lower for 16 of 81 charges, and ended that much higher for 3. Real films have rarer and deeper sites, and other defects, than a few small cells do, and their density may differ.", "film_alone": {"atoms_in_a_cell": {"O": 63, "Y": 42}, "density_g_per_cm3": 5.19, "r²SCAN_permittivity_at_Γ_as_a_median_of_three_cells": {"static": 17.87, "optical": 3.85}, "gap_at_Γ_eV": {"r²SCAN": 4.22, "r²SCAN+rVV10": 4.15, "PBEsol": 3.64, "HSE06": 5.21, "DD-PBE0": 6.03}}, "definitions": "An energy of solution is that of moving one atom from its own crystal (hcp Zn, relaxed in each semilocal method on a dense mesh), or from the vacuum, to the lowest site found in a cell. Any electrons go to or from the middle of that method's gap. A real contact sets another Fermi level, and each eV higher adds the charge × 1 eV, so a negative energy needn't mean that the metal dissolves. A charge is the whole cell's, and needn't be the guest's oxidation state. Its images are corrected by Kumagai and Oba's scheme. Charges from 0 to +2 were tried. A learned potential relaxed over 100 starts in a cell, in its voids and its bonds, and at each charge r²SCAN relaxed the lowest few and some others. In cell 1 r²SCAN also started from low sites found there for Cu. In cell 2 r²SCAN also started from low sites found there for Rh, Ni, Ru and Fe. The guest replaces no atom, so a slow reaction with the film could end lower. A charge has values only if r²SCAN leaves no loose electron, hole or spin in the film in at least half of the cells, though the film's own bonds may take up or give a pair of electrons. A level under 0 or over the gap lies in a band. Two of the film's atoms count as bonded up to 0.33 Å over their covalent radii's sum, unless both are Si, Ge, B or P and they share two or more N, O or C neighbours. A bond is listed as broken or made only if their distance also changes by over 0.5 Å, and a metal's contacts with metals, Si or Ge aren't listed.", "stablest_charge_at_mid-gap": {"r²SCAN": "+2", "r²SCAN+rVV10": "+2", "PBEsol": "+2", "HSE06": "+2", "DD-PBE0": "+2"}, "its_mean_energy_of_solution_eV": {"from_its_crystal": {"r²SCAN": -0.37, "r²SCAN+rVV10": -0.55, "PBEsol": -0.35}, "from_the_free_atom": {"r²SCAN": -1.85, "r²SCAN+rVV10": -2.24, "PBEsol": -1.94, "HSE06": -1.92, "DD-PBE0": -2.02}}, "mean_charge_levels_over_the_valence_edge_eV": {"r²SCAN": {"+2/0": 2.89}, "r²SCAN+rVV10": {"+2/0": 2.88}, "PBEsol": {"+2/0": 2.45}, "HSE06": {"+2/0": 3.6}, "DD-PBE0": {"+2/0": 4.05}}, "methods_agree_on": {"the_stablest_charge": true, "the_sign_from_its_crystal": true, "the_sign_from_the_free_atom": true}, "by_charge": {"0": {"mean_from_its_crystal_eV": {"r²SCAN": 1.19, "r²SCAN+rVV10": 1.06, "PBEsol": 0.9}, "mean_from_the_free_atom_eV": {"r²SCAN": -0.28, "r²SCAN+rVV10": -0.62, "PBEsol": -0.68, "HSE06": 0.07, "DD-PBE0": 0.05}, "r²SCAN_lowest_sites": {"cell 2": {"from_its_crystal_eV": 1.19, "film's_bonds_changed": {"broken": {"Y–O": 3}, "made": {"Y–O": 4}}, "neighbours_Å": "O 2.01, O 2.08, Y 2.89, Y 2.95, Y 3.50, Y 3.57", "guest's_Bader_charge_e": 0.04, "cell's_moment_μB": 0, "highest_filled_level": {"over_the_film's_valence_edge_eV": 1.85, "share_on_the_guest": 0.44}, "atoms_within_3.6_Å_of_the_guest_xyz": "O -0.50 -0.96 -1.70; O -0.46 -1.65 1.19; Y 0.69 -0.24 2.79; Y 1.90 2.25 -0.14; Y -1.76 -2.41 -0.63; Y -1.71 0.72 -2.53; O -3.06 -0.73 0.39; O 2.83 0.54 -1.34; O -1.06 1.48 2.63; Y 1.59 -1.24 -2.49; O -2.38 2.10 -0.75; O 2.52 1.24 1.72; O 2.39 -2.18 -0.68; Y 3.39 -0.65 0.61; O 2.27 -1.75 2.07; Y -2.98 1.40 1.37"}}}, "+1": {"mean_from_its_crystal_eV": {"r²SCAN": 1.12, "r²SCAN+rVV10": 0.97, "PBEsol": 0.92}, "mean_from_the_free_atom_eV": {"r²SCAN": -0.35, "r²SCAN+rVV10": -0.71, "PBEsol": -0.66, "HSE06": -0.26, "DD-PBE0": -0.31}, "r²SCAN_lowest_sites": {"cell 2": {"from_its_crystal_eV": 1.12, "charge_correction_in_that_eV": 0.07, "film's_bonds_changed": {"broken": {"Y–O": 3}, "made": {"Y–O": 5}}, "neighbours_Å": "O 1.92, O 1.94, Y 3.15", "guest's_Bader_charge_e": 0.58, "cell's_moment_μB": 1.0, "guest's_Hirshfeld_moment_μB": 0.4, "highest_filled_level": {"over_the_film's_valence_edge_eV": 1.24, "share_on_the_guest": 0.43}, "lowest_empty_level": {"over_the_film's_valence_edge_eV": 2.62, "share_on_the_guest": 0.43}, "atoms_within_3.6_Å_of_the_guest_xyz": "O -0.26 -0.85 -1.71; O -0.19 -1.57 1.12; O -2.81 -0.75 0.28; O -0.84 1.40 2.43; Y 0.96 -0.25 2.78; Y -1.56 -2.45 -0.77; O -2.16 2.04 -0.84; Y 2.13 2.30 -0.23; Y -1.53 0.70 -2.68; O 2.94 0.53 -1.40; O 2.65 1.17 1.59; Y 1.79 -1.25 -2.58; Y -2.84 1.39 1.28; O 2.60 -2.19 -0.77; O 0.47 3.52 0.40"}}}, "+2": {"mean_from_its_crystal_eV": {"r²SCAN": -0.37, "r²SCAN+rVV10": -0.55, "PBEsol": -0.35}, "mean_from_the_free_atom_eV": {"r²SCAN": -1.85, "r²SCAN+rVV10": -2.24, "PBEsol": -1.94, "HSE06": -1.92, "DD-PBE0": -2.02}, "r²SCAN_lowest_sites": {"cell 2": {"from_its_crystal_eV": -0.37, "charge_correction_in_that_eV": 0.18, "film's_bonds_changed": {"broken": {"Y–O": 14}, "made": {"Y–O": 15}}, "neighbours_Å": "O 1.95, O 1.96, O 1.99, O 2.06", "guest's_Bader_charge_e": 1.26, "cell's_moment_μB": 0, "atoms_within_3.6_Å_of_the_guest_xyz": "O 1.62 0.75 0.78; O -0.72 -1.11 1.44; O -0.53 1.15 -1.54; O -0.17 -1.56 -1.33; O -1.28 1.87 1.49; Y -2.04 -0.54 -2.25; Y 0.90 -2.98 -0.06; Y -1.84 2.61 -0.53; Y -1.79 0.18 2.85; Y 0.91 2.44 2.21; Y 1.11 -1.12 -3.15; O 2.60 0.44 -2.40"}}}}, "doubts": ["Some of these results are doubtful; see the notes after them."], "notes_on_the_results": {"doubts": ["At charge 0 in cell 2, the film ends 0.11 eV lower in r²SCAN once the guest is taken out again, and that gain isn't counted.", "At charge +1 in cell 2, the film ends 0.11 eV lower in r²SCAN once the guest is taken out again, and that gain isn't counted."]}, "run_times": ["the guest's starting places, by geometry alone: 20 s on 4 vCPUs (Intel Xeon).", "relaxations with a learned potential, and not DFT, 6 runs (106 atoms): 6 to 15 s each on one shared H100.", "relaxations at each charge, in r²SCAN at the searches' cutoff, in our DFT code (106 atoms): 2,236 s on 8 vCPUs (Intel Xeon).", "relaxations at each charge, in r²SCAN at the searches' cutoff, in our DFT code, 4 runs (106 atoms): 173 to 1,309 s each on 4 vCPUs (AMD EPYC 9755).", "relaxations of the film with the guest taken out, in r²SCAN at the searches' cutoff, in our DFT code, 2 runs (105 atoms): 284 to 317 s each on 4 vCPUs (AMD EPYC 9755).", "single points in r²SCAN, with the search for lower states, in our DFT code, 2 runs (105 atoms): 222 to 238 s each on 8 vCPUs (AMD EPYC 9755).", "single points in r²SCAN, then r²SCAN+rVV10, then PBEsol, with the search for lower states, in our DFT code, 4 runs (105 to 106 atoms): 120 to 1,417 s each on 8 vCPUs (AMD EPYC, AMD EPYC 9755, Intel Xeon).", "single points in HSE06, then DD-PBE0, with the search for lower states, in our DFT code (105 atoms): 14 s on one H200.", "single points in HSE06, then DD-PBE0, with the search for lower states, in our DFT code, 3 runs (106 atoms): 16 to 36 s each on one H100.", "the free atom in r²SCAN, in our DFT code (1 atoms): 19 s on 8 vCPUs (AMD EPYC).", "the free atom in r²SCAN+rVV10, in our DFT code (1 atoms): 18 s on 8 vCPUs (AMD EPYC).", "the free atom in PBEsol, in our DFT code (1 atoms): 8 s on 8 vCPUs (AMD EPYC).", "the free atom in HSE06, in our DFT code (1 atoms): 29 s on 8 vCPUs (AMD EPYC).", "the free atom in DD-PBE0, in our DFT code (1 atoms): 57 s on 8 vCPUs (AMD EPYC).", "the guest's own crystal, relaxed in r²SCAN, in our DFT code (2 atoms): 11 s on 8 vCPUs (AMD EPYC).", "the guest's own crystal, relaxed in r²SCAN+rVV10, in our DFT code (2 atoms): 12 s on 8 vCPUs (AMD EPYC).", "the guest's own crystal, relaxed in PBEsol, in our DFT code (2 atoms): 8 s on 8 vCPUs (AMD EPYC)."]}